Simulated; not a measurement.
{"formula": "Sc5Mg2Pd2Ag", "space_group": "P4/mbm", "property": "orbital make-up of the electronic states", "method": {"name": "r²SCAN, with Löwdin's projections of the states", "program": "our DFT code", "known_error": "In our tests on 61 crystals, our DFT code and VASP agreed within 0.05 eV on a centre and 1 point on a share nine times in ten, but another choice of orbitals often changes a share by 10 to 60% of itself, and typically moves a centre by 0.1 eV, or by 0.3 for an early metal's d and 0.7 for a metal's p."}, "notes": ["Our DFT code projects the states on free atoms' orbitals, made orthogonal by Löwdin's method, and our own script averages over energy, so counts and shares are approximate.", "A shell's centre is the mean energy of the middle 80% of its filled states, over all its element's atoms, and its marks are the means around their 10% and 90% points. Its count includes its share of the bonds, so a formally empty shell has one too.", "Energies are from the Fermi level, and states are counted down to −12 eV, or −17 for Sc 3d. A shell may have gaps between its marks, so its centre is a mean and needn't be a level. Weight in a distant band can pull a mark far out, and the centre too.", "Densities of states are of both spins, and are converged to about 5%, except beside narrow peaks and in dips. Those at the Fermi level are averaged over about 0.1 eV, so beside a steep edge they take in its tail.", "The rest of the states lies in shells that aren't named, such as most elements' outer s, or in no orbital, as between the atoms. Most metals' empty p shells aren't projected on, so their neighbours' counts and shares take in part of that weight.", "The d shell of Sc is wide enough to take in part of the neighbours' states, so its weight in the filled states and at the Fermi level can be too high."], "structure": {"cell": {"a": 11.257, "c": 3.413}, "sites": [["Sc", "2c", 0, 0.5, 0.5], ["Sc", "8j", 0.0694, 0.1988, 0.5], ["Mg", "4g", 0.1743, 0.6743, 0], ["Pd", "4g", 0.3686, 0.8686, 0], ["Ag", "2a", 0, 0, 0]], "relaxed_in": "r²SCAN", "starting_structure": "a calculated one from the Alexandria database"}, "values": {"filled_shells": {"Sc 3d": {"electrons_per_atom": 1.9, "centre_eV": -1.61, "lower_mark_eV": -4.4, "upper_mark_eV": -0.2}, "Pd 4d": {"electrons_per_atom": 9.3, "centre_eV": -4.02, "lower_mark_eV": -4.6, "upper_mark_eV": -3.4}, "Ag 4d": {"electrons_per_atom": 9.7, "centre_eV": -5.57, "lower_mark_eV": -5.9, "upper_mark_eV": -5.2}}, "states_at_the_fermi_level_per_eV_per_atom": 0.62, "mean_states_per_eV_per_atom_in_ranges_from_the_fermi_level": {"−1.5 to 0 eV": 0.61, "−0.3 to 0 eV": 0.66, "0 to 0.3 eV": 0.84, "0 to 1.5 eV": 0.96}, "shares_at_the_fermi_level_percent": {"Sc 3d": 68, "Pd 4d": 2, "Ag 4d": 1, "the rest": 29}, "states_at_the_fermi_level_per_eV_per_atom_of_its_element": {"Sc 3d": 0.84, "Pd 4d": 0.052, "Ag 4d": 0.046}}, "ground_state": {"method": "r²SCAN", "program": "our DFT code", "energy_above_hull_meV_per_atom": 43, "magnetic_order": "none"}, "notes_on_the_results": {"notes": ["Within 1.5 eV of the Fermi level the density of states, per eV and atom and averaged over about 0.1 eV, is highest (1.29) at the upper end of that range. Within 1.5 eV of the Fermi level it is lowest (0.43) at −1.30 eV."]}, "run_times": {"this_property": ["Our DFT code, r²SCAN single point with density of states (20 atoms, 160 k-points, 684-point k-mesh for the density of states): 82 s on 16 vCPUs (Intel Xeon)."]}}